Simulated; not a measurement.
{"formula": "Sn7GeO16", "space_group": "Immm", "property": "self-trapping of a carrier as a small polaron", "of": {"carrier": "electron"}, "method": {"name": "r²SCAN supercell at one k-point, searched from several distortions in PBEsol, with the carrier's self-interaction avoided by taking its energy from an orbital of the distorted, neutral cell and its forces from a run with a twentieth of it", "program": "VASP 6.6.1, with our DFT code for the permittivities", "known_error": "In 34 cases in oxides and halides, of which only three were free holes, it agreed with measurement on whether a carrier traps itself."}, "notes": ["A starting distortion around a single atom was calculated for Sn, and for no other element. A lower state may have been missed, since the starting structures covered three of the four sites of Sn.", "Only a few of the crystal's bonds and sites were distorted, so a trap elsewhere isn't ruled out.", "The values leave out spin–orbit coupling.", "The remaining notes are on the crystal's structure and ground state.", "The gap of an oxide of Zn, Cd, In or tetravalent Sn in r²SCAN is often half the real one."], "values": {"trapping_energy_eV": 0.0}, "structure": {"cell": {"a": 6.671, "b": 6.682, "c": 12.634}, "sites": [["Sn", "2a", 0, 0, 0], ["Sn", "4i", 0, 0, 0.2544], ["Sn", "4j", 0.5, 0, 0.1233], ["Sn", "4j", 0.5, 0, 0.3765], ["Ge", "2c", 0.5, 0.5, 0], ["O", "4e", 0.3035, 0, 0], ["O", "4f", 0.2051, 0.5, 0], ["O", "8l", 0, 0.1872, 0.3849], ["O", "8l", 0, 0.1944, 0.1268], ["O", "8m", 0.3064, 0, 0.2491]], "relaxed_in": "r²SCAN", "starting_structure": "an ordered model of a disordered alloy, made by putting other elements into a structure from the Materials Project or the Crystallography Open Database and relaxing it with the learned potential PET-OMat"}, "ground_state": {"method": "r²SCAN", "program": "our DFT code", "energy_above_hull_meV_per_atom": 20, "magnetic_order": "none"}, "notes_on_the_results": {"notes": ["The supercell has 120 atoms, and its images lie 12.3 Å apart. In that cell, at one mean-value k-point, away from Γ, VASP relaxed four starting distortions with PBEsol, in which none bound the electron, and then the likeliest of them with r²SCAN. In r²SCAN, at that k-point, the undistorted cell's lowest empty orbital is 49% on Sn, 43% on O and 8% on Ge, counting only what lies within spheres about the atoms, which would miss much of it if it is s-like.", "No self-trapped electron was found. From the likeliest starting structure it spread too far to count as localised in both functionals, even when the forces that it exerts on the atoms were artificially increased. So the trapping energy is given as 0. A large polaron, wider than the cell, isn't ruled out."]}, "run_times": {"this_property": ["Our DFT code, r²SCAN single point (24 atoms, 32 k-points): 11 s on 4 vCPUs (AMD EPYC).", "Our DFT code, r²SCAN DFPT Γ-point phonons, permittivity and Born charges with their ground state (24 atoms, 72 k-points, further k-points of its own for the field's response): 2.2 min on 16 vCPUs (AMD EPYC).", "pydefect, finite-size charge corrections: 4 s on 4 vCPUs (AMD EPYC)."]}}